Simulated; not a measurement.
{"formula": "NiCr3(SO4)6", "space_group": "R3", "property": "magnetic ground state among collinear orders", "method": {"name": "r²SCAN+U (U = 2.4 eV on Ni and 1 eV on Cr)", "program": "dft", "known_error": "On oxides and halides with a U in our tests, it told rightly whether a magnet has a net moment or is an antiferromagnet in 158 of 184, missed measured ordered moments by 0.3 μB on average, and gave an order to 10 of 11 that really have none. Its competing phases and elements may have used one too. Put on one zero, their energies agreed within 0.13 meV per atom in nine of ten, but about one magnetic run in fifty ended in another state."}, "notes": ["The moments are spins alone, and a site's is that within a sphere whose radius is about 0.4 of its atom's shortest bond.", "A label such as Cr1 counts that element's sites, in the structure's order.", "In our tests on oxides, the gap in r²SCAN with a U missed measured ones by 0.5 eV on average, and was about as often too wide as too narrow."], "caution": "Some of these results are doubtful; see the notes after them.", "values": {"magnetic_order": "ferrimagnetic", "kind_of_order_is_decided_in_this_method": false, "net_moment_μB_per_formula_unit": 6.0, "magnetisation_T": 0.17, "site_moments_μB": {"Ni": -1.75, "Cr1": 2.41, "Cr2": 2.32, "Cr3": 2.08, "O4": -0.03}, "list_of_orders": [{"order": "parallel spins", "energy_meV_per_magnetic_atom": 0}, {"order": "the ground state's order (spins opposed in none of the Cr2–Cr3 pairs at 4.54 Å, all of the Cr1–Ni pairs at 4.56 Å and all of the Cr3–Ni pairs at 4.75 Å)", "energy_meV_per_magnetic_atom": 1.5}, {"order": "spins opposed in none of the Cr2–Cr3 pairs at 4.54 Å, none of the Cr1–Ni pairs at 4.56 Å and 1/3 of the Cr3–Ni pairs at 4.75 Å", "energy_meV_per_magnetic_atom": 8.5}, {"order": "spins opposed in all of the Cr2–Cr3 pairs at 4.54 Å, none of the Cr1–Ni pairs at 4.56 Å and none of the Cr3–Ni pairs at 4.75 Å", "energy_meV_per_magnetic_atom": 15.9}]}, "structure": {"cell": {"a": 8.136, "c": 22.059}, "sites": [["Ni", "3a", 0, 0, -0.0006], ["Cr", "3a", 0, 0, 0.2064], ["Cr", "3a", 0, 0, 0.4937], ["Cr", "3a", 0, 0, 0.6995], ["S", "9b", 0.001, 0.7097, 0.0992], ["S", "9b", 0.0504, 0.3777, 0.2673], ["O", "9b", -0.0154, 0.1897, 0.5424], ["O", "9b", 0.0471, 0.8316, 0.442], ["O", "9b", 0.0864, 0.8612, 0.7489], ["O", "9b", 0.0867, 0.853, 0.0521], ["O", "9b", 0.1418, 0.6875, 0.8238], ["O", "9b", 0.1624, 0.4659, 0.9296], ["O", "9b", 0.1872, 0.4281, 0.6138], ["O", "9b", 0.1996, 0.4448, 0.3157]], "relaxed_in": "r²SCAN+U (U = 2.4 eV on Ni and 1 eV on Cr)", "starting_structure": "a calculated one from the Materials Project"}, "ground_state": {"method": "r²SCAN+U", "program": "dft", "energy_above_hull_meV_per_atom": 17}, "notes_on_the_results": {"notes": ["By their coarse meshes of k-points, the list's energies can be several meV off.", "The magnetic order is undecided, since the lowest states are too close to rank with confidence. One of them has a net moment of 10.0 μB per formula unit, and the values are for another. Spins are parallel out to 4.54 Å, and opposed in all of the Cr1–Ni pairs at 4.57 Å and in all of the Cr3–Ni pairs at 4.76 Å.", "This is the lowest state found from 37 collinear starts. The list's distances and energies, per Ni or Cr atom, are from rougher runs with fewer k-points, on the structure relaxed from parallel spins. With the two compared states relaxed and with the full k-points, this state lies 1.4 meV per Ni or Cr atom below parallel spins. The list leaves out further states, from +8.9 up.", "The electrons with a U may settle in several states, and this is the lowest that a search found in this cell."]}}